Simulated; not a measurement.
{"material": "A free film of monoclinic (P2₁/c) Hf0.5Zr0.5O2 with (111) faces, 10 layers of cations thick, at its crystal's own lattice, bare", "series": ["A free film of monoclinic (P2₁/c) Hf0.5Zr0.5O2 with (111) faces, at its crystal's own lattice, bare. What changes is the thickness.", "A free film of a compound in the phase monoclinic (P2₁/c) with (111) faces, 10 layers of cations thick, at its crystal's own lattice, bare. What changes is the compound.", "A free film of Hf0.5Zr0.5O2 with faces that come from the fluorite cube's {111}, 10 layers of cations thick, at its crystal's own lattice, bare. What changes is the phase and its face."], "method": "Plane-wave PAW DFT in VASP 6.6.1, with static nuclei and a 600 eV cutoff, on a neutral periodic film of Zr20Hf20O80 with 14 Å of vacuum and a dipole correction. It was cut from the crystal's r²SCAN+rVV10 structure (indexed on a cell of 5.107, 5.209 and 5.268 Å at 90.0°, 99.2° and 90.0°), with a face of 7.295 × 7.409 Å at 115.0°. Hf and Zr fill alternate planes, which cross the film. Energies are on a 1×2 k-mesh that is shifted off Γ. Levels are on a 2×2 one with Γ, which can miss a band's edge, and so are HSE06's energies, as differences from r²SCAN+rVV10's. One-shot HSE06 is HSE06's energy and levels on r²SCAN+rVV10's orbitals, without self-consistency. There is no vibrational energy, substrate or electrode. The learned potential PET-MAD, with an electrostatic term of ours, relaxed 554 arrangements of a face on 1 cut between the layers of cations, with the inside held, and then 10 whole films. It also relaxed 4 starts made from the forms that like films take at another thickness or strain, in a smaller cell or in a like compound, or from its own with Hf and Zr exchanged. With steps from PET-MAD, r²SCAN+rVV10 relaxed 1 structure. No larger cell was searched, and no other phase unless this film or a like one fell into it. Every atom was free, with no symmetry. The other functionals' values are single points on that structure and on its crystal's. By our own marks, a film keeps its phase if at most a twentieth of its middle layers' bonds break, as few are new, and as vectors they lie within 0.42 Å of the crystal's on average. A bond that moves by over 1.2 Å counts as broken.", "known_errors": ["r²SCAN+rVV10's bare surface energies, as means over Wulff shapes, against 17 measured on oxides, nearly all by calorimetry on powders: 28% off on average (our mark is 25%), and 7 are too large in size; the changes between them are 79% off (mark 50%), and 37 of 49 go the right way. This missed our marks. The measurements disagree too: monoclinic ZrO2 has 3.45 J/m² by its heat of solution (Radha et al., 2009), and 1.93 by that of adsorbing water (Drazin and Castro, 2015).", "r²SCAN+rVV10's shifts of the outer atoms, against 18 from diffraction on TiO2, Al2O3, MgO and ZnO: 64% off on average (our mark is 40%), and 12 are too large in size; 16 of 18 have the right sign. This missed our marks.", "The crystals' ionisation energies in HSE06, one-shot or self-consistent, against 9 from photoemission on oxides and GaN: 7% off on average (our mark is 10%), and 3 are too large in size; the changes between them are 71% off (mark 50%), and 24 of 27 go the right way. This missed our marks.", "A search with twice the effort, from another seed, found a lower form, by over 0.02 J/m², in 0 of 40 bare films that keep their phase. The largest gain was 0.00 J/m², or 0% of their mean surface energy.", "The records give the forms so found, but a film with no such start may have missed as much.", "In PBEsol, Quantum ESPRESSO's energies for each area differ from VASP's by 1.1% on average, in 82 of our bare films.", "On average over the 306 of our bare Hf0.5Zr0.5O2 films that had both, one-shot HSE06 differs from self-consistent HSE06 by 0.2% in the energy for each area, +0.05 eV (+0.6%) in the ionisation energy and +0.13 eV (+2.4%) in the gap."], "thickness_at_the_crystal's_density_nm": 2.82, "r²SCAN+rVV10_phase": "Of the 140 bonds that its middle has as cut, it has broken 0, and it has made 0 new. As vectors they lie 0.01 Å from the crystal's. The coordination there is 6.7. So it keeps its phase.", "energies": {"about": "The film's energy over that of its crystal, for the area of its two faces, so it's their mean.", "surface_energy_J_per_m2": {"r²SCAN+rVV10": 1.644, "r²SCAN": 1.408, "PBEsol": 1.338, "LDA": 1.579, "one-shot HSE06": 1.293, "spread_as_percent_of_the_main_value": 21}, "the_compound's_usual_phase": "monoclinic (P2₁/c)", "the_film's_energy_over_that_phase's_crystal_meV_per_cation": {"r²SCAN+rVV10": 251.3, "r²SCAN": 215.3, "PBEsol": 204.6, "LDA": 241.4, "one-shot HSE06": 197.6}}, "r²SCAN+rVV10_stress": {"about": "The film's stress beyond its crystal's, as the mean of its two faces. It's positive where a face would shrink, and x is along the cell's first axis.", "surface_stress_N_per_m": {"xx": 4.65, "yy": 1.92, "xy": -1.41}}, "levels_eV": {"the_top's_vacuum_over_the_bottom's": {"r²SCAN+rVV10": -0.05, "r²SCAN": -0.05, "PBEsol": -0.03, "LDA": -0.05}, "about_the_edges": "Against the vacuum beside each face. The film's own edges are its last filled and first empty levels, wherever in the film they lie. The crystal's edges are those of the bulk, placed by the mean potential at the middle layers' cations, so they leave out surface states and confinement.", "the_film's_own_edges": {"r²SCAN+rVV10": {"top": {"ionisation_energy": 7.13, "electron_affinity": 2.98}, "bottom": {"ionisation_energy": 7.17, "electron_affinity": 3.03}, "gap": 4.15}, "one-shot HSE06": {"top": {"ionisation_energy": 7.87, "electron_affinity": 2.53}, "bottom": {"ionisation_energy": 7.92, "electron_affinity": 2.58}, "gap": 5.34}}, "the_crystal's_edges": {"r²SCAN+rVV10": {"top": {"ionisation_energy": 7.29, "electron_affinity": 3.02}, "bottom": {"ionisation_energy": 7.34, "electron_affinity": 3.07}, "gap": 4.27}, "one-shot HSE06": {"top": {"ionisation_energy": 8.02, "electron_affinity": 2.57}, "bottom": {"ionisation_energy": 8.07, "electron_affinity": 2.62}, "gap": 5.45}}}, "r²SCAN+rVV10_structure": {"about": "Coordinations are Hoppe's effective ones, with their weighted bond lengths. An anion's charge is Bader's, with its hydrogens'. A face's anions are those down to 1.2 Å under its outer layer of cations.", "space_group_within_0.05_A": "P1", "its_cut_leaves_two_like_faces": true, "the_crystal": {"coordination": 6.7, "bond_A": 2.134, "bader_charge_e": 2.66, "anions": ["4 O on 3 cations at 2.09 Å, -1.31 e", "4 O on 4 cations at 2.20 Å, -1.36 e"]}, "layers_of_cations_from_the_top": {"coordination": [5.6, 6.7, 6.7, 6.7, 6.7, 6.7, 6.7, 6.7, 6.7, 5.5], "bond_A": [2.109, 2.13, 2.133, 2.134, 2.134, 2.134, 2.134, 2.133, 2.131, 2.106], "bader_charge_e": [2.63, 2.66, 2.66, 2.66, 2.66, 2.66, 2.66, 2.66, 2.66, 2.62]}, "spacings_between_them_A": [2.819, 2.829, 2.828, 2.826, 2.825, 2.825, 2.827, 2.83, 2.819], "their_changes_from_the_crystal's_percent": [-0.2, 0.2, 0.1, 0.1, 0.0, 0.0, 0.1, 0.2, -0.2], "each_face's_anions_and_any_foreign_ones_inside": {"top": ["2 O on 2 cations at 2.00 Å, -1.26 e", "4 O on 3 cations at 2.15 Å, -1.33 e", "2 O on 4 cations at 2.21 Å, -1.35 e"], "bottom": ["2 O on 2 cations at 2.00 Å, -1.25 e", "4 O on 3 cations at 2.15 Å, -1.33 e", "2 O on 4 cations at 2.21 Å, -1.34 e"]}, "cell_A": [[7.295, 0.0, 0.0], [-3.13, 6.715, 0.0], [0.0, 0.0, 41.6]], "fractional_positions": {"O": "0.5239 0.9656 0.8322; 0.1640 0.0650 0.8262; 0.7170 0.6893 0.8239; 0.1434 0.5678 0.8200; 0.3694 0.3941 0.7939; 0.7706 0.2600 0.7922; 0.3054 0.8815 0.7816; 0.9483 0.9849 0.7777; 0.8962 0.6282 0.7654; 0.5363 0.7263 0.7608; 0.0861 0.3661 0.7550; 0.4894 0.2175 0.7509; 0.7244 0.0538 0.7253; 0.1255 0.8940 0.7201; 0.6710 0.5399 0.7162; 0.3329 0.6447 0.7095; 0.2457 0.2785 0.6991; 0.9007 0.3864 0.6933; 0.4497 0.0380 0.6861; 0.8477 0.8784 0.6824; 0.0888 0.7114 0.6574; 0.4871 0.5452 0.6527; 0.0356 0.1996 0.6479; 0.7017 0.3087 0.6410; 0.6058 0.9363 0.6313; 0.2634 0.0439 0.6247; 0.8136 0.6985 0.6189; 0.2118 0.5359 0.6147; 0.4522 0.3694 0.5894; 0.8496 0.2007 0.5845; 0.3982 0.8562 0.5799; 0.0641 0.9651 0.5729; 0.9664 0.5919 0.5635; 0.6264 0.7012 0.5569; 0.1766 0.3567 0.5509; 0.5742 0.1929 0.5468; 0.8149 0.0263 0.5214; 0.2119 0.8566 0.5165; 0.7607 0.5129 0.5120; 0.4275 0.6224 0.5049; 0.3289 0.2489 0.4956; 0.9892 0.3583 0.4890; 0.5393 0.0139 0.4830; 0.9369 0.8498 0.4788; 0.1775 0.6834 0.4535; 0.5745 0.5139 0.4487; 0.1234 0.1701 0.4441; 0.7899 0.2794 0.4371; 0.6922 0.9062 0.4277; 0.3519 0.0152 0.4211; 0.9015 0.6698 0.4151; 0.2995 0.5069 0.4109; 0.5399 0.3405 0.3856; 0.9374 0.1722 0.3807; 0.4865 0.8275 0.3763; 0.1505 0.9354 0.3694; 0.0550 0.5631 0.3596; 0.7146 0.6720 0.3531; 0.2640 0.3253 0.3470; 0.6629 0.1651 0.3429; 0.9040 0.9981 0.3178; 0.3018 0.8337 0.3135; 0.8496 0.4851 0.3077; 0.5100 0.5928 0.3015; 0.4234 0.2267 0.2912; 0.0783 0.3310 0.2848; 0.6257 0.9769 0.2794; 0.0271 0.8228 0.2750; 0.2616 0.6590 0.2497; 0.6652 0.5050 0.2449; 0.2140 0.1446 0.2401; 0.8616 0.2445 0.2348; 0.8058 0.8861 0.2228; 0.4452 0.9902 0.2193; 0.9833 0.6155 0.2073; 0.3806 0.4831 0.2068; 0.6094 0.3124 0.1805; 0.0337 0.1815 0.1756; 0.5862 0.8034 0.1746; 0.2369 0.9083 0.1678", "Hf": "0.4581 0.7109 0.8093; 0.9949 0.7730 0.8078; 0.8078 0.3623 0.7429; 0.3765 0.4332 0.7402; 0.1709 0.0222 0.6736; 0.7364 0.0953 0.6720; 0.5347 0.6793 0.6060; 0.0984 0.7511 0.6040; 0.8970 0.3359 0.5379; 0.4616 0.4087 0.5361; 0.2599 0.9930 0.4700; 0.8243 0.0657 0.4682; 0.6223 0.6500 0.4022; 0.1867 0.7227 0.4002; 0.9852 0.3075 0.3340; 0.5504 0.3814 0.3323; 0.3494 0.9680 0.2672; 0.9114 0.0366 0.2644; 0.6989 0.6123 0.1988; 0.2944 0.7245 0.1973", "Zr": "0.4596 0.1482 0.8043; 0.0518 0.2609 0.8021; 0.8406 0.8373 0.7360; 0.4013 0.9055 0.7333; 0.2017 0.4926 0.6683; 0.7655 0.5653 0.6665; 0.5650 0.1508 0.6003; 0.1285 0.2231 0.5982; 0.9276 0.8078 0.5324; 0.4911 0.8799 0.5304; 0.2901 0.4648 0.4644; 0.8537 0.5369 0.4625; 0.6531 0.1224 0.3965; 0.2161 0.1937 0.3945; 0.0158 0.7786 0.3285; 0.5803 0.8508 0.3268; 0.3740 0.4386 0.2604; 0.9426 0.5098 0.2576; 0.7581 0.0993 0.1920; 0.2939 0.1589 0.1905"}}, "run_times": ["a crystal's r²SCAN+rVV10 relaxation in VASP, with steps from PET-MAD (12 atoms): 255 s on 16 vCPUs (AMD EPYC).", "a search of the faces with the learned potential PET-MAD, 2 runs (120 atoms): 191 to 441 s each on 16 vCPUs (AMD EPYC, Intel Xeon).", "a film's r²SCAN+rVV10 relaxation in VASP, with steps from PET-MAD (120 atoms): 3,458 s on 32 vCPUs (Intel Xeon).", "relaxations with the learned potential PET-MAD, 2 runs (120 atoms): 83 to 84 s each on 8 vCPUs (AMD EPYC).", "a film's single points in VASP, in r²SCAN+rVV10, r²SCAN, PBEsol and the LDA, with Bader's charges by critic2 (120 atoms): 2,829 s on 32 vCPUs (AMD EPYC).", "a film's one-shot HSE06 single point in VASP, after one in r²SCAN+rVV10 (120 atoms): 3,815 s on 32 vCPUs (AMD EPYC).", "a crystal's single points in VASP, in r²SCAN+rVV10, r²SCAN, PBEsol and the LDA, with Bader's charges by critic2 (12 atoms): 268 s on 8 vCPUs (AMD EPYC).", "a crystal's one-shot HSE06 single point in VASP, after one in r²SCAN+rVV10, 2 runs (12 atoms): 210 to 264 s each on 8 vCPUs (AMD EPYC).", "a crystal's single points in VASP, in r²SCAN+rVV10, r²SCAN, PBEsol and the LDA, with Bader's charges by critic2 (12 atoms): 322 s on 16 vCPUs (AMD EPYC)."]}